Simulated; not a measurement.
{"reaction": "In(NMe2) → InH + MeN=CH2", "what": "β-Hydride elimination from NMe2 in (dimethylamido)indium, in the gas", "ligands": {"NMe2": "dimethylamido"}, "about": "Each species is calculated as one uncharged molecule in vacuum, in its lowest form found, whatever its form in a real solid, liquid or vapour. Molecules are chosen to fill series, and some have never been made.", "series": ["β-Hydride elimination from NMe2 in M(NMe2), in the gas", "β-Hydride elimination from X in InX, in the gas"], "method": {"program": "The DFT code, in Gaussian basis sets, with all electrons and scalar relativity (X2C).", "structures": "Shapes, conformers and spins were searched with the learned potential OrbMol-v2. The lowest few of each spin were then relaxed in PBE0-D3(BJ), which also gave the harmonic vibrations. That used x2c-TZVPPall on C and H, and the energies' basis on other atoms.", "energies": "Single points on those structures, each with a search for lower electronic states, in x2c-TZVPPall (quadruple zeta from K on) with added diffuse functions, and with no counterpoise correction. Open shells are unrestricted, and so is a singlet where that lowers it. Each species has the spin that is lowest in ωB97M-V, which is the main method. ωB97M(2) is a double hybrid.", "CCSD(T)": "On restricted Hartree–Fock orbitals, in x2c-TZVPPall, plus MP2's change on going to x2c-QZVPPall with added diffuse functions. Hf to Hg instead have cc-pwCVTZ-PP and cc-pwCVQZ-PP, with core potentials. The valence is correlated, with any shells just under it, and the rest is frozen. It isn't extrapolated to a complete basis.", "thermal_terms": "An ideal gas at 1 bar, of rigid rotors with PBE0-D3(BJ)'s unscaled harmonic vibrations. The entropy of modes under about 100 cm⁻¹ is damped by Grimme's formula. Only one conformer counts, so entropies and free energies of floppy molecules are rough. All the methods share these terms, and the spin–orbit shift.", "charges_and_bond_orders": "Intrinsic charges and spin populations come from the DFT code's own form of intrinsic atomic orbitals, and bond orders are Wiberg–Mayer indices in similar orbitals.", "spin_orbit_coupling": "Its shift is that of self-consistent two-component PBE0, in a triple-zeta basis with spin–orbit core potentials on heavy atoms. A light degenerate radical has its first-order lowering instead, and a free F, Cl or Br atom has its hydride's shift plus that lowering (an atom's from the DFT code's built-in PBE atom)."}, "check_against_measurements": "This kind of step is unchecked, as the check had no such case. On 16 measured enthalpies of reductive elimination (of H2, CH4, SiH4 or a halogen, mostly from groups 13 and 14), ωB97M-V is off by a mean of 11 kJ/mol (3.7%), and passes the marks that were set beforehand.", "check_of_the_search": "Of 139 random reactions that were searched again, with 2.5 times the effort and other random starts, 0 of 263 species and 2 of 32 saddles came out over 4 kJ/mol lower. The largest fall in a barrier was 41 kJ/mol (13%). The reaction enthalpies moved by a mean of 0.1 kJ/mol (0.04%). That leaves out 1 whose repeat hadn't ended.", "products_less_reactants": {"enthalpy_at_298_K_kJ_per_mol": {"ωB97M-V": 139.3, "PBE0-D3(BJ)": 154.7, "r²SCAN-D4": 154.5, "ωB97M(2)": 148.0, "CCSD(T)": 143.3}, "agreement": "The 5 values agree on its sign. They span 15 kJ/mol, or 11% of ωB97M-V's.", "its_parts_kJ_per_mol": {"ωB97M-V electronic energy": 159.0, "spin–orbit shift": -0.4, "PBE0-D3(BJ) zero-point energy": -22.5, "heating to 298 K": 3.3}, "PBE0-D3(BJ)_entropy_at_298_K_J_per_mol_K": 143, "ωB97M-V_Gibbs_energy_at_1_bar_kJ_per_mol": {"298 K": 97, "500 K": 67, "700 K": 38}, "D3(BJ)_dispersion's_part_of_PBE0's_value_kJ_per_mol": 9.2}, "barrier": {"path": "One step, in the reactant's spin, in which a hydrogen moves from the ligand's β carbon to the centre, through a four-membered ring. No other mechanism was searched, and one may be faster.", "search": "It's the lowest found in 16 tries with the learned potential OrbMol-v2, refined in PBE0-D3(BJ). It was followed downhill to both sides in PBE0-D3(BJ) too.", "check_against_measurements": "This reaction counts as unchecked, as the check had too few cases like it. A check on 9 measured activation energies (of β-hydride elimination from alkyls of B, Al and Ga, and of the decay of SiH4, Si2H6 and GeH4) missed its marks, as only 5 gave a saddle in PBE0. With ωB97M-V added for such saddles, 9 of the same cases give one, and ωB97M-V is off by a mean of 10 kJ/mol (6.3%), and most on Si2H6, whose saddle lies under its products. Its changes between like molecules are 83% off, and too few are clear for a verdict.", "notes": ["In enthalpy the saddle lies below the separate products, so parting those takes more than this barrier."], "from_the_separate_reactants_to_the_saddle_without_tunnelling": {"enthalpy_at_298_K_kJ_per_mol": {"ωB97M-V": 133.1, "PBE0-D3(BJ)": 132.9, "r²SCAN-D4": 122.9, "ωB97M(2)": 137.7, "CCSD(T)": 133.8}, "agreement": "The 5 values agree on its sign. They span 15 kJ/mol, or 11% of ωB97M-V's.", "its_parts_kJ_per_mol": {"ωB97M-V electronic energy": 151.0, "spin–orbit shift": 0.1, "PBE0-D3(BJ) zero-point energy": -18.1, "heating to 298 K": 0.0}, "PBE0-D3(BJ)_entropy_at_298_K_J_per_mol_K": 11, "ωB97M-V_Gibbs_energy_at_1_bar_kJ_per_mol": {"298 K": 130, "500 K": 128, "700 K": 126}, "D3(BJ)_dispersion's_part_of_PBE0's_value_kJ_per_mol": 0.7}, "saddle_in_PBE0-D3(BJ)": {"imaginary_wavenumber_cm⁻¹": 393, "breaking": [{"bond": "C–H", "length_Å": 1.933, "order": 0.19}, {"bond": "In–N", "length_Å": 2.464, "order": 0.37}], "forming": [{"bond": "In–H", "length_Å": 1.934, "order": 0.65}], "moving_hydrogen's_intrinsic_charge_e": -0.21, "centre's_intrinsic_charge_e": 0.3, "atoms_Å": "In 0.000 0.000 0.000; C -2.284 -1.458 0.333; N -1.222 -1.932 0.918; C -1.196 -1.771 2.364; H -1.889 0.351 -0.219; H -3.149 -1.077 0.881; H -2.444 -1.678 -0.719; H -1.909 -2.455 2.835; H -0.203 -2.007 2.746; H -1.462 -0.754 2.691"}}, "rates": {"method": "Transition-state theory for this one path, with no tunnelling or recrossing. It's capped where the step or its reverse would outrun the collisions of hard spheres 5 Å across. It's the forward rate alone, in the high-pressure limit, so a small molecule at a reactor's pressure can be far slower, and a surface far faster. The rates aren't checked against measurements, and an error of 10 kJ/mol changes one 8-fold at 300 °C. The methods share their entropies, whose error can be tenfold too, and isn't in the spread.", "200 °C": {"log10_of_the_rate_per_s": {"ωB97M-V": -1.2, "PBE0-D3(BJ)": -1.2, "r²SCAN-D4": 0.0, "ωB97M(2)": -1.7, "CCSD(T)": -1.2}, "spread_across_methods_in_powers_of_ten": 1.6, "in_ωB97M-V": {"set_by": "the saddle", "ΔH_kJ_per_mol": 133, "log10_of_the_prefactor_of_exp(−ΔH/RT)_per_s": 13.6}}, "300 °C": {"log10_of_the_rate_per_s": {"ωB97M-V": 1.5, "PBE0-D3(BJ)": 1.5, "r²SCAN-D4": 2.4, "ωB97M(2)": 1.0, "CCSD(T)": 1.4}, "spread_across_methods_in_powers_of_ten": 1.4, "in_ωB97M-V": {"set_by": "the saddle", "ΔH_kJ_per_mol": 134, "log10_of_the_prefactor_of_exp(−ΔH/RT)_per_s": 13.6}}, "400 °C": {"log10_of_the_rate_per_s": {"ωB97M-V": 3.3, "PBE0-D3(BJ)": 3.3, "r²SCAN-D4": 4.1, "ωB97M(2)": 3.0, "CCSD(T)": 3.3}, "spread_across_methods_in_powers_of_ten": 1.1, "in_ωB97M-V": {"set_by": "the saddle", "ΔH_kJ_per_mol": 134, "log10_of_the_prefactor_of_exp(−ΔH/RT)_per_s": 13.7}}}, "species": [{"species": "In(NMe2)", "name": "(dimethylamido)indium", "formula": "C2H6InN", "spin": "singlet", "spins_tried": ["singlet", "triplet"], "starts_relaxed": {"by the learned potential": 22, "by DFT, until clearly higher": 2}, "in_PBE0-D3(BJ)": {"bonds_to_the_centre": [{"ligand": "NMe2", "count": 1, "distances_Å": {"In–N": 2.089}, "bond_order": 0.95, "relaxed_force_constant_N_per_m": 222, "ligand's_intrinsic_charge_e": -0.4}], "centre's_charge_e": {"intrinsic": 0.4, "Bader": 0.59}, "dipole_moment_D": 0.35, "highest_filled_level_eV": -5.56, "orbital_gap_eV": 4.09, "zero_point_energy_kJ_per_mol": 210.4, "entropy_at_298_K_J_per_mol_K": 325, "strongest_harmonic_infrared_bands_[cm⁻¹,km/mol]": [[980, 133], [1232, 44], [2944, 321], [2968, 122], [3052, 72]], "atoms_Å": "In 0.000 0.000 0.000; C -3.046 -0.691 0.078; N -1.780 -0.803 0.744; C -1.875 -1.528 1.979; H -2.950 -0.133 -0.860; H -3.797 -0.166 0.691; H -3.476 -1.675 -0.173; H -2.242 -2.557 1.832; H -0.898 -1.602 2.468; H -2.561 -1.047 2.695"}}, {"species": "InH", "name": "indium monohydride", "formula": "HIn", "spin": "singlet", "spins_tried": ["singlet", "triplet"], "starts_relaxed": {"by the learned potential": 14, "by DFT, until clearly higher": 2}, "in_PBE0-D3(BJ)": {"bonds_to_the_centre": [{"ligand": "H", "count": 1, "distances_Å": {"In–H": 1.851}, "bond_order": 0.94, "relaxed_force_constant_N_per_m": 124, "ligand's_intrinsic_charge_e": -0.24}], "centre's_charge_e": {"intrinsic": 0.24, "Bader": 0.5}, "dipole_moment_D": 0.8, "highest_filled_level_eV": -5.7, "orbital_gap_eV": 3.95, "zero_point_energy_kJ_per_mol": 8.7, "entropy_at_298_K_J_per_mol_K": 208, "strongest_harmonic_infrared_bands_[cm⁻¹,km/mol]": [[1454, 933]], "atoms_Å": "In 0.000 0.000 0.000; H -0.971 0.899 1.295"}}, {"species": "MeN=CH2", "name": "N-methylmethanimine", "formula": "C2H5N", "smiles": "C=NC", "spin": "singlet"}], "run_times": ["search over shapes, conformers and spins, with the learned potential OrbMol-v2, 3 runs (2 to 10 atoms): 8 to 26 s each on 4 vCPUs (AMD EPYC).", "PBE0-D3(BJ) relaxations and vibrations, in the DFT code, 3 runs (2 to 10 atoms): 30 to 197 s each on 4 vCPUs (AMD EPYC).", "single points in four functionals, with PBE0's charges and bond orders, in the DFT code, 4 runs (2 to 10 atoms): 23 to 116 s each on 4 vCPUs (AMD EPYC).", "PBE0 single points without and with spin–orbit coupling, in the DFT code, 4 runs (2 to 10 atoms): 4 to 10 s each on 4 vCPUs (AMD EPYC).", "CCSD(T) in a triple-zeta basis, and MP2 in a quadruple-zeta one, in the DFT code, 2 runs (10 atoms): 24 to 29 s each on 16 vCPUs (AMD EPYC).", "CCSD(T) in a triple-zeta basis, and MP2 in a quadruple-zeta one, in the DFT code (2 atoms): 6 s on 4 vCPUs (AMD EPYC).", "CCSD(T) in a triple-zeta basis, and MP2 in a quadruple-zeta one, in the DFT code (8 atoms): 6 s on 8 vCPUs (AMD EPYC).", "search for the saddle point, with the learned potential OrbMol-v2 (10 atoms): 118 s on 4 vCPUs (AMD EPYC).", "PBE0-D3(BJ) saddle search and vibrations, in the DFT code (10 atoms): 283 s on 4 vCPUs (AMD EPYC)."]}